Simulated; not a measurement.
{"formula": "ZnIn2O4", "space_group": "Fd-3m", "property": "point defect", "of": {"defect": "interstitial In"}, "method": {"name": "r²SCAN supercell at one k-point, searched from several starting structures in PBEsol, relaxed in VASP, given its energies by single points in our DFT code, corrected for its size, and set against HSE06's band edges", "program": "VASP 6.6.1 for the supercells' structures, with our DFT code for their energies, our DFT code for the band edges and the permittivity, and pydefect 0.10.1 for the correction", "known_error": "This sort of defect wasn't checked systematically, but donors' levels deeper than 0.1 eV were 0.4 eV from measured ones on average, and anion vacancies' 0.6 eV; formation energies were 0.5 eV off for Schottky and Frenkel pairs, nearly all in halides, and a like calculation of neutral oxygen vacancies was 0.8 eV off. All those tests but the oxygen vacancies' had VASP's energies for the supercells, and not our DFT code's. The cells weren't relaxed again in our DFT code, which would usually change the energies only slightly."}, "notes": ["Charges from +3 to +1 were calculated, in a supercell of 84 atoms whose images lie 10.9 Å apart. There, at one mean-value k-point, away from Γ, VASP relaxed eight defect structures with PBEsol, and then, with r²SCAN, the best at each charge that the defect held. A relaxation stops, often at its first step in the second functional, once it is predicted to gain under 4 meV more in the first or 8 meV in the second, and that gain is counted. One that runs out of steps may have up to 50 meV left. The size correction (after Kumagai and Oba) uses a static permittivity of 10.5.", "The remaining notes are on the crystal's structure and ground state.", "The gap of an oxide of Zn, Cd, In or tetravalent Sn in r²SCAN is often half the real one."], "caution": "Some of these results are doubtful; see the notes after them.", "structure": {"origin_choice": 2, "cell": {"a": 8.925}, "sites": [["Zn", "8a", 0.125, 0.125, 0.125], ["In", "16d", 0.5, 0.5, 0.5], ["O", "32e", 0.256, 0.256, 0.256]], "relaxed_in": "r²SCAN", "starting_structure": "a calculated one from the Materials Project"}, "values": {"host_band_gap_eV": 2.95, "stable_charges": [3, 2, 1, 0], "further_charges_may_be_stable": true, "transition_levels": [{"charges": "+3/+2", "above_valence_band_eV": 2.71, "below_conduction_band_eV": 0.24, "kind": "shallow donor"}, {"charges": "+2/+1", "above_valence_band_eV": 2.84, "below_conduction_band_eV": 0.11, "kind": "shallow donor"}, {"charges": "+1/0", "above_valence_band_eV": 2.92, "below_conduction_band_eV": 0.03, "kind": "shallow donor"}], "formation_energy_with_fermi_level_at_valence_band_top_eV": {"+3": -6.71, "+2": -4.0, "+1": -1.16, "0": 1.77}, "formation_energy_with_fermi_level_in_mid_gap_eV": -2.28, "growth_for_these_energies": {"favours_the_defect": "most", "chemical_potentials_from_elements_at_0_K_eV": {"In": -0.03}, "in_equilibrium_with": ["the phases into which the crystal would decompose, in its place", "solid In₂O₃ from the Materials Project", "solid InO from Alexandria"]}, "opposite_growth": {"chemical_potentials_from_elements_at_0_K_eV": {"In": -2.98}, "in_equilibrium_with": ["the phases into which the crystal would decompose, in its place", "O₂ gas at 1000 K and 1 bar", "solid In₂O₃ from the Materials Project"], "adds_to_formation_energy_eV": 2.95}}, "ground_state": {"method": "r²SCAN", "program": "our DFT code", "energy_above_hull_meV_per_atom": 33, "magnetic_order": "none"}, "notes_on_the_results": {"notes": ["Aligned by the mean electrostatic potential, HSE06's valence-band top lies 0.77 eV below r²SCAN's, and its conduction-band bottom 0.25 eV above r²SCAN's, whose gap is 1.93 eV with the supercell's settings. Unless it is said below, a deep level stays put while those edges move, so its depth changes by that edge's shift.", "The formation energies and levels are from single points in our DFT code with r²SCAN, at the same k-point, on the structures that VASP relaxed: the perfect cell's and the defect's at charges of +3 and +1. The elements' energies are our DFT code's too, as the chemical potentials are. The structures, the spins, the orbitals that decide which states count and the band masses are VASP's. So are r²SCAN's own gap and band edges above.", "The level (+3/+2) is shallow: no deeper state of its electron was found by a search that began in PBEsol, and a hydrogen-like model with a calculated band mass of 0.22 free-electron masses binds it by roughly 0.24 eV. The level (+2/+1) is shallow: no deeper state of its electron was found by a search that began in PBEsol, and a hydrogen-like model with a calculated band mass of 0.22 free-electron masses binds it by roughly 0.11 eV. The level (+1/0) is shallow: no supercell had that charge, and a hydrogen-like model with a calculated band mass of 0.22 free-electron masses binds it by roughly 0.027 eV.", "At a charge of +3, it has 4 O at 2.07 Å, and one Zn atom has moved 3.8 Å away from it.", "These energies put the crystal 33 meV per atom above its competing phases of other formulas, so it is taken as level with them, which narrows the chemical potentials' range or fixes them. From its element at 0 K, whatever else that would form, it costs 0.03 eV less.", "No run was made at a charge of 0, so a deeper state there isn't ruled out. No run was made at a negative charge, since the search stops where PBEsol shows no level of the defect's own for more electrons, so such a state isn't ruled out.", "O₂ is taken as no richer than at 1000 K and 1 bar, and all else is at 0 K. With the Fermi level less than 2.24 eV above the valence-band top its energy is below zero, so it would form until it had pushed the Fermi level back.", "The size correction reaches 2.0 eV, so the energy at a charge of +3 is less sure. Only its likeliest places were calculated, so a lower one may have been missed. At a charge of +3 it has pushed one Zn so far that it may have taken that atom's site, and left that atom as the interstitial. The two may then cost less apart. Only the nearest neighbours are listed, so longer bonds may be left out. HSE06 often makes so wide a gap too narrow, by a few tenths of an eV or, in the widest, by over 2 eV, so levels may lie further from one edge or both than is given, and one just inside the true gap may be missed. The edges' error also passes into the formation energies of charged states, and of those with a shallow or localised carrier.", "The remaining notes are on the crystal's structure and ground state.", "Learned potentials relaxed some other structures of this formula and put them higher, and DFT didn't calculate them, so one may still be lower."]}, "run_times": {"this_property": ["Our DFT code, r²SCAN single point, 4 runs: from 4 s (14 atoms, 4×4×4 k-mesh) to 36 s (85 atoms, 1 k-point, charged cell) on 4 vCPUs (Intel Xeon), summing to 97 s.", "Our DFT code, HSE06 single point (14 atoms, 4×4×4 k-mesh): 18 s on 16 vCPUs (Intel Xeon).", "Our DFT code, r²SCAN single point with band energies (14 atoms, 5×5×5 k-mesh, bands at 4 k-points): 6 s on 4 vCPUs (Intel Xeon 6975P-C).", "Our DFT code, r²SCAN DFPT Γ-point phonons, permittivity and Born charges with their ground state (14 atoms, 5×5×5 k-mesh, further k-points of its own for the field's response): 2.7 min on 4 vCPUs (AMD EPYC).", "pydefect, finite-size charge corrections, 11 runs: 2 to 4 s each on 4 vCPUs, summing to 27 s.", "Its runs, timed or not, include those on the perfect crystal, and any on an element, but not those behind its hull of competing phases."]}}